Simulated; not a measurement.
{"formula": "Ca2PdO4", "space_group": "Pbam", "property": "band gap under pressure", "method": {"name": "r²SCAN, from cells of slightly less and more volume with the shape and atoms relaxed, at 0 K", "program": "dft", "known_error": "In our tests of r²SCAN on nine mostly stiff crystals without moments, the gap's dE/d ln V was on average 1.0 eV from the measured one and its dE/dP 7 meV per GPa, though a soft crystal's error per GPa can be many times that."}, "caution": "Some of these results are doubtful; see the notes after them.", "structure": {"cell": {"a": 5.756, "b": 9.422, "c": 3.204}, "sites": [["Ca", "4g", 0.0825, 0.3151, 0], ["Pd", "2b", 0, 0, 0.5], ["O", "4g", 0.213, 0.0488, 0], ["O", "4h", 0.1334, 0.8029, 0.5]], "relaxed_in": "r²SCAN", "starting_structure": "a calculated one from the Open Quantum Materials Database"}, "values": {"gap_slope_with_pressure_meV_per_GPa": 0.3, "gap_slope_with_log_volume_eV": -0.04, "least_direct_gap_slope_with_log_volume_eV": -0.54, "hydrostatic_bulk_modulus_GPa": 125}, "ground_state": {"method": "r²SCAN", "program": "dft", "energy_above_hull_meV_per_atom": 0, "band_gap_eV": 1.07, "magnetic_order": "none"}, "notes_on_the_results": {"notes": ["With 2% less and more volume (steps of 0.02 in ln V), and the shape and atoms relaxed, the pressure changes by +2.65 and −2.35 GPa, which is a bulk modulus of 125 GPa. Each 1% of volume changes a by 0.39%, b by 0.34% and c by 0.27%.", "The r²SCAN gap changes by +1 meV when squeezed and by −1 meV when stretched, so dE/d ln V is −0.04 eV and dE/dP is 0.3 meV per GPa.", "The least direct gap changes by +12 meV when squeezed and by −10 meV when stretched, so its dE/d ln V is −0.54 eV and its dE/dP is 4.3 meV per GPa.", "A slope of under 1 eV in the volume is within the method's error, so even its sign is unsure.", "The remaining notes are on the crystal's structure and ground state.", "In our tests on compounds of Rh, Ir, Pd, Pt or Au with oxygen or a halogen, so narrow a gap in r²SCAN was typically 45 to 65% narrower than HSE06's, which may itself be too wide."]}, "run_times": {"this_property": ["r²SCAN relaxation in a fixed cell, 8 runs (14 atoms, 210 k-points): from 9 s (5 steps) to 16 s (4 steps) on 16 vCPUs (AMD EPYC), summing to 98 s.", "r²SCAN single point with band energies, 3 runs (14 atoms, 60 k-points, bands at 89 k-points): 8 to 9 s each on 16 vCPUs (AMD EPYC), summing to 26 s.", "Together these used 33 vCPU-minutes."]}}